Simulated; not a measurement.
{"material": "amorphous SiO₂/largely crystalline HfO₂ with an oxide layer of 50% Be and 50% Mg", "family": "dipole layers between amorphous silica and largely crystalline hafnia", "design": {"dopant": "Mg", "codopant": "Be", "share": 50}, "added_cations_1e14_per_cm2": {"Be": 3.63, "Mg": 3.63}, "method": "Learned potentials made this structure. NEP89 quenched the two films, and PET-MAD relaxed them, and then, with every mass set to 25 u, melted the middle of the stack at 5000 K, held it at 3200 K for 4.5 ps, cooled it to 1400 K in 9 ps and then to 100 K, and relaxed it. r²SCAN at 500 eV (PAW, Γ point, dipole correction) then relaxed it for up to 12 steps, towards 0.12 eV/Å. Atoms tagged 0 stayed where the potentials put them, and those tagged 2 moved as one body. The undoped stacks' and crystalline oxides' values were calculated beforehand in the DFT code, with the same PAW files. A threshold shift is the vacuum step of a blank, which is the same stack with a layer of HfO₂, less this stack's.", "check_against_measurements": "This method missed its check: for six elements, differences between mean shifts were 0.32 V off, where 0.25 was allowed and predicting no change gives 0.44. That supports a large change's direction, and not its size. The other quantities are unchecked. No measured shift was compared for Be.", "limits": "There is no silicon channel, gate metal or fixed charge, and the layer was put at the interface by hand. The potentials have no explicit long-range electrostatics. PET-MAD's energies favour large dipoles more than r²SCAN's do, so it probably exaggerates differences between layers. The slab's free faces can set its gap. The melt's height is fixed by an assumed volume for each oxide, which the added thickness mostly repeats.", "note": "This is one small glass. Its step scatters from glass to glass by 0.6 to 1.2 V, depending on the layer, so only the mean of many is a prediction. A state's shares are as the DFT code divides it among the atoms, and another division would give other shares.", "zero_of_the_shifts": "The blank only adds HfO₂ to HfO₂, which should shift nothing, yet its vacuum step lies 0.26 ± 0.05 V from that of the stack with no layer, for an unknown cause. So the zero of these shifts is unsure by about that much, and those from the blank were mostly more negative than the measured ones. This layer's mean shift is negative from the blank and positive from the stack with no layer, so the calculation doesn't show which way it moves a threshold.", "threshold_shift_of_all_cells_V": {"mean": -0.134, "standard_error": 0.073, "cells": 125, "mean_from_the_stack_with_no_layer": 0.137}, "r2SCAN": {"vacuum_step_hafnia_less_silica_eV": -1.404, "slab_gap_eV": 3.768, "highest_filled_state_shares": {"O": 0.93, "Si": 0.04, "Hf": 0.01, "Mg": 0.01, "Be": 0.0}, "lowest_empty_state_shares": {"O": 0.4, "Si": 0.0, "Hf": 0.6, "Mg": 0.0, "Be": 0.0}, "threshold_shift_V": -0.457, "largest_force_left_eV_per_angstrom": 0.096, "dopants": {"Be": {"effective_coordination_number": 3.3, "oxygen_bond_angstrom": 1.604, "share_of_its_oxygens_on_Si": 0.31, "share_of_its_oxygens_on_Hf": 0.77}, "Mg": {"effective_coordination_number": 4.38, "oxygen_bond_angstrom": 2.02, "share_of_its_oxygens_on_Si": 0.61, "share_of_its_oxygens_on_Hf": 0.78}}, "Si_O_Si_bridges": 39, "oxygens_on_one_Si": 18, "O_O_bonds": 0}, "structure_from_the_learned_potentials": {"cell_angstrom": [10.5, 10.5, 28.0], "elements": "O O O O Si O Si O O O O O Si O O Si Si Si O Si Si O O O Si O Si O O Si O O O Si O O O O O Si Si O O Si O O O O O Si Si O O O O O O Si Si O Si O O O Si Si O O Si O O Si O Hf Hf O O O O O O O O O O O O Hf O O Hf Hf O O O Hf Hf O O Hf O Hf Hf O Hf Hf Hf Hf O O Hf O Hf O O O O O O O O O O Hf O O O O Hf Hf Hf Hf O O O O Hf O Hf O O Hf O O Mg O Be O Be Mg O O Mg Mg O O Be O O Be", "tags": "0100111100100001010001101111000100100000111011001000101111110001101011012121122222111221122212221112111211211122221211112111212221121222222121111111111111111111", "positions_angstrom": [[7.958, 3.794, 7.804], [6.229, 8.498, 10.144], [5.118, 6.359, 5.504], [9.864, 5.05, 6.253], [3.058, 9.35, 9.852], [0.937, 3.12, 10.08], [5.519, 8.751, 11.598], [3.052, 9.431, 14.563], [9.252, 0.925, 7.955], [0.346, 1.408, 5.822], [3.336, 3.694, 9.345], [6.62, 9.999, 7.818], [1.799, 3.466, 8.766], [5.679, 4.941, 7.592], [5.818, 0.955, 5.644], [8.51, 2.75, 15.669], [1.825, 1.175, 6.5], [2.734, 7.873, 15.168], [1.164, 7.209, 6.71], [4.845, 2.131, 6.195], [5.746, 4.946, 5.96], [6.072, 3.807, 9.823], [4.84, 1.709, 10.439], [1.703, 10.051, 6.505], [0.321, 3.443, 11.55], [0.195, 8.166, 10.546], [5.798, 3.75, 12.832], [4.484, 3.953, 11.813], [5.318, 7.782, 7.833], [0.31, 5.913, 7.284], [3.46, 8.271, 6.159], [0.523, 4.985, 12.041], [8.858, 8.914, 8.984], [5.643, 9.071, 8.766], [2.186, 7.131, 13.805], [2.117, 8.838, 8.584], [7.311, 4.863, 5.495], [4.976, 3.59, 5.443], [1.847, 2.175, 7.788], [2.095, 8.552, 6.985], [9.47, 7.543, 9.6], [0.373, 9.665, 12.78], [7.413, 0.739, 10.094], [9.296, 1.217, 6.325], [6.489, 2.292, 12.343], [6.018, 7.879, 12.807], [4.357, 10.012, 9.084], [9.771, 6.56, 8.31], [9.211, 3.397, 11.446], [6.4, 3.652, 8.276], [5.002, 7.804, 6.233], [8.697, 2.614, 5.749], [9.899, 0.25, 10.447], [8.28, 0.032, 5.776], [5.726, 10.318, 11.933], [0.964, 1.033, 15.061], [3.836, 8.548, 11.171], [8.733, 0.077, 9.299], [6.207, 1.181, 11.193], [8.208, 4.28, 15.386], [6.719, 10.214, 6.18], [3.318, 1.574, 5.922], [5.481, 2.404, 7.705], [0.944, 2.416, 12.673], [1.476, 2.416, 14.215], [8.514, 4.124, 6.307], [1.964, 10.052, 10.849], [6.064, 8.851, 5.556], [4.568, 3.314, 10.339], [4.172, 7.252, 15.689], [1.253, 4.799, 8.017], [0.356, 9.681, 11.155], [6.316, 2.381, 20.733], [8.835, 9.411, 18.246], [7.781, 2.379, 22.126], [3.049, 2.055, 14.338], [10.217, 4.021, 18.902], [1.063, 5.882, 20.736], [1.064, 9.386, 20.733], [1.066, 2.385, 20.743], [9.039, 9.395, 20.535], [3.827, 7.635, 22.492], [7.395, 2.132, 16.757], [8.774, 1.614, 14.554], [5.549, 5.647, 17.154], [6.633, 4.127, 22.555], [3.79, 9.396, 20.536], [3.119, 0.637, 15.73], [2.902, 5.077, 16.583], [3.826, 4.133, 22.503], [5.203, 7.63, 21.026], [7.786, 5.878, 22.125], [8.148, 9.157, 14.019], [1.388, 7.634, 22.545], [9.042, 2.382, 20.544], [5.197, 0.632, 21.025], [8.749, 5.278, 11.978], [7.776, 7.318, 17.998], [4.57, 1.778, 16.704], [10.447, 0.635, 21.028], [4.749, 0.651, 18.956], [6.081, 7.681, 16.766], [3.492, 9.145, 18.459], [6.639, 7.63, 22.551], [3.695, 5.8, 18.322], [6.132, 0.582, 17.388], [7.786, 9.383, 22.122], [3.624, 2.487, 18.436], [10.11, 0.713, 18.856], [2.403, 7.394, 18.459], [2.536, 5.882, 22.122], [6.313, 9.381, 20.736], [2.534, 2.383, 22.13], [9.073, 4.134, 22.499], [0.169, 5.92, 17.151], [1.382, 0.632, 22.554], [2.052, 2.246, 17.185], [9.253, 6.029, 13.772], [1.063, 3.848, 14.935], [7.713, 4.32, 18.395], [9.073, 0.631, 22.5], [7.201, 9.445, 16.926], [5.05, 3.972, 18.845], [9.115, 5.905, 18.444], [6.63, 0.632, 22.551], [7.583, 0.637, 18.81], [3.824, 0.635, 22.499], [1.385, 4.136, 22.557], [10.451, 7.634, 21.023], [8.713, 2.415, 18.513], [9.59, 10.288, 14.494], [10.45, 4.131, 21.031], [10.221, 7.797, 18.789], [9.04, 5.884, 20.539], [9.078, 7.636, 22.492], [3.793, 5.879, 20.539], [2.535, 9.386, 22.12], [3.791, 2.387, 20.544], [5.198, 4.128, 21.03], [7.065, 6.935, 15.127], [6.314, 5.878, 20.74], [1.152, 4.109, 17.113], [4.973, 7.638, 18.765], [2.263, 10.325, 17.468], [4.518, 5.24, 15.389], [6.936, 4.873, 12.522], [8.09, 5.703, 14.768], [5.313, 3.928, 14.321], [7.13, 8.012, 13.895], [0.564, 0.848, 17.13], [9.754, 9.934, 16.512], [9.821, 2.659, 16.767], [2.374, 8.858, 12.762], [0.754, 5.686, 13.86], [1.517, 7.955, 16.195], [4.721, 9.557, 16.844], [1.011, 7.34, 17.537], [8.58, 6.663, 10.583], [2.456, 4.185, 18.813], [6.259, 4.588, 18.017]]}, "structure_after_r2SCAN": {"cell_angstrom": [10.5, 10.5, 28.0], "elements": "O O O O Si O Si O O O O O Si O O Si Si Si O Si Si O O O Si O Si O O Si O O O Si O O O O O Si Si O O Si O O O O O Si Si O O O O O O Si Si O Si O O O Si Si O O Si O O Si O Hf Hf O O O O O O O O O O O O Hf O O Hf Hf O O O Hf Hf O O Hf O Hf Hf O Hf Hf Hf Hf O O Hf O Hf O O O O O O O O O O Hf O O O O Hf Hf Hf Hf O O O O Hf O Hf O O Hf O O Mg O Be O Be Mg O O Mg Mg O O Be O O Be", "tags": "0100111100100001010001101111000100100000111011001000101111110001101011012121122222111221122212221112111211211122221211112111212221121222222121111111111111111111", "positions_angstrom": [[7.958, 3.794, 7.804], [6.211, 8.464, 10.133], [5.118, 6.359, 5.504], [9.864, 5.05, 6.253], [3.047, 9.362, 9.818], [0.871, 3.01, 9.976], [5.42, 8.671, 11.546], [2.899, 9.052, 14.317], [9.252, 0.925, 7.955], [0.346, 1.408, 5.822], [3.313, 3.706, 9.388], [6.62, 9.999, 7.818], [1.799, 3.466, 8.766], [5.679, 4.941, 7.592], [5.818, 0.955, 5.644], [8.379, 2.371, 15.355], [1.825, 1.175, 6.5], [2.561, 7.52, 14.943], [1.164, 7.209, 6.71], [4.845, 2.131, 6.195], [5.746, 4.946, 5.96], [6.073, 3.808, 9.823], [4.828, 1.689, 10.404], [1.703, 10.051, 6.505], [0.128, 3.212, 11.388], [0.253, 8.141, 10.437], [5.796, 3.577, 12.851], [4.534, 3.918, 11.815], [5.318, 7.782, 7.833], [0.31, 5.913, 7.284], [3.46, 8.271, 6.159], [0.349, 4.73, 11.95], [8.858, 8.914, 8.984], [5.643, 9.071, 8.766], [2.077, 6.734, 13.586], [2.117, 8.838, 8.584], [7.311, 4.863, 5.495], [4.976, 3.59, 5.443], [1.847, 2.175, 7.788], [2.095, 8.552, 6.985], [9.466, 7.538, 9.581], [0.353, 9.44, 12.658], [7.375, 0.662, 10.079], [9.296, 1.217, 6.325], [6.497, 2.179, 12.298], [5.804, 7.714, 12.721], [4.357, 10.012, 9.084], [9.771, 6.56, 8.31], [9.031, 3.258, 11.169], [6.4, 3.652, 8.276], [5.002, 7.804, 6.233], [8.697, 2.614, 5.749], [9.878, 0.236, 10.43], [8.28, 0.032, 5.776], [5.628, 10.239, 11.896], [0.825, 0.692, 14.807], [3.758, 8.455, 11.066], [8.715, 0.064, 9.281], [6.163, 1.086, 11.155], [8.106, 3.895, 15.064], [6.719, 10.214, 6.18], [3.318, 1.574, 5.922], [5.481, 2.404, 7.705], [0.685, 2.099, 12.448], [1.303, 2.069, 13.953], [8.514, 4.124, 6.307], [1.954, 10.098, 10.773], [6.064, 8.851, 5.556], [4.572, 3.294, 10.333], [3.965, 6.906, 15.533], [1.253, 4.799, 8.017], [0.376, 9.663, 11.058], [6.162, 1.985, 20.4], [8.679, 9.015, 17.937], [7.627, 1.983, 21.792], [2.879, 1.7, 13.994], [10.066, 3.632, 18.578], [0.909, 5.486, 20.403], [0.909, 8.99, 20.399], [0.912, 1.988, 20.409], [8.885, 8.998, 20.202], [3.673, 7.239, 22.158], [7.262, 1.747, 16.435], [8.644, 1.228, 14.246], [5.395, 5.292, 16.886], [6.479, 3.731, 22.222], [3.636, 9.0, 20.203], [2.981, 0.302, 15.419], [2.72, 4.705, 16.298], [3.671, 3.737, 22.169], [5.049, 7.234, 20.693], [7.632, 5.482, 21.791], [8.08, 8.779, 13.722], [1.234, 7.238, 22.212], [8.887, 1.986, 20.21], [5.043, 0.236, 20.692], [8.704, 5.139, 11.815], [7.626, 6.969, 17.745], [4.433, 1.405, 16.39], [10.293, 0.238, 20.694], [4.604, 0.26, 18.627], [5.936, 7.328, 16.498], [3.362, 8.775, 18.134], [6.484, 7.233, 22.218], [3.531, 5.443, 18.017], [6.001, 0.206, 17.063], [7.632, 8.987, 21.788], [3.492, 2.11, 18.115], [9.967, 0.333, 18.546], [2.246, 7.03, 18.144], [2.381, 5.486, 21.788], [6.159, 8.985, 20.403], [2.38, 1.987, 21.797], [8.919, 3.737, 22.166], [0.017, 5.528, 16.829], [1.228, 0.235, 22.221], [1.919, 1.864, 16.876], [9.134, 5.803, 13.614], [0.906, 3.482, 14.691], [7.561, 3.934, 18.062], [8.918, 0.235, 22.167], [7.079, 9.075, 16.602], [4.918, 3.564, 18.514], [8.945, 5.51, 18.099], [6.476, 0.236, 22.218], [7.429, 0.251, 18.498], [3.67, 0.238, 22.165], [1.231, 3.739, 22.223], [10.296, 7.238, 20.69], [8.561, 2.015, 18.191], [9.486, 9.922, 14.252], [10.295, 3.735, 20.698], [10.087, 7.4, 18.459], [8.886, 5.488, 20.206], [8.924, 7.239, 22.159], [3.639, 5.483, 20.206], [2.38, 8.99, 21.787], [3.636, 1.99, 20.211], [5.044, 3.732, 20.697], [6.874, 6.59, 14.869], [6.16, 5.481, 20.406], [0.992, 3.715, 16.855], [4.818, 7.269, 18.472], [2.134, 9.945, 17.144], [4.308, 4.944, 15.156], [6.963, 4.739, 12.743], [7.779, 5.263, 14.317], [5.237, 3.582, 14.312], [7.007, 7.696, 13.707], [0.436, 0.458, 16.844], [9.629, 9.553, 16.238], [9.682, 2.265, 16.463], [2.238, 8.428, 12.551], [0.578, 5.378, 13.81], [1.292, 7.597, 15.903], [4.607, 9.187, 16.537], [0.826, 6.97, 17.259], [8.568, 6.669, 10.569], [2.318, 3.798, 18.518], [6.104, 4.191, 17.682]]}, "run_times": ["melt and quench of 2 cells with the learned potential PET-MAD, 64 runs (160 atoms): 2,148 to 7,943 s each on 4 vCPUs (AMD EPYC, Intel Xeon).", "r²SCAN relaxation, 126 runs (160 atoms): 101 to 791 s each on 16 vCPUs (AMD EPYC, Intel Xeon).", "HSE06 single point, 4 runs (160 atoms): 426 to 880 s each on 16 vCPUs (AMD EPYC, Intel Xeon)."]}